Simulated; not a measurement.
{"formula": "ZnAl4As4Se", "space_group": "R3m", "property": "dielectric response", "method": {"name": "r²SCAN perturbation theory, at 0 K", "program": "dft", "known_error": "In our tests against measurements, in r²SCAN, electronic permittivities of main-group and closed-shell compounds were typically 4% too high (65 crystals), and static ones under 20 were 4% off (85, mostly measured at room temperature)."}, "notes": ["The indices and the reflectance, at normal incidence, hold well below the gap and above the vibrations, and the polarisability is by Clausius and Mossotti's relation. A single permittivity is a mean over directions, and the single index and the reflectance follow from the mean electronic permittivity. The principal indices are listed lowest first, and the birefringence is their spread.", "Tensors have x along a and y in the plane of a and b, and a Born tensor is that of the atom at its site's listed position, with a row for each direction of the field. An element's sites are numbered in the structure's order.", "The listed frequencies are harmonic, at Γ and transverse, with each degenerate set given once. Stability away from Γ wasn't calculated.", "The static permittivity is for a cell that keeps its shape, so it leaves out any part from a piezoelectric strain.", "The remaining notes are on the crystal's structure and ground state.", "The gap in r²SCAN is typically 20 to 30% too narrow, by our tests."], "caution": "Some of these results are doubtful; see the notes after them.", "structure": {"cell": {"a": 4.014, "c": 49.143}, "sites": [["Zn", "3a", 0, 0, 0], ["Al", "3a", 0, 0, 0.1986], ["Al", "3a", 0, 0, 0.3984], ["Al", "3a", 0, 0, 0.5984], ["Al", "3a", 0, 0, 0.7985], ["As", "3a", 0, 0, 0.0488], ["As", "3a", 0, 0, 0.2489], ["As", "3a", 0, 0, 0.4488], ["As", "3a", 0, 0, 0.8488], ["Se", "3a", 0, 0, 0.6476]], "relaxed_in": "r²SCAN", "starting_structure": "a calculated one, made by putting other elements into a structure from the Materials Project or the Crystallography Open Database and relaxing it with the learned potential PET-OMat"}, "values": {"static_permittivity": 10.2, "electronic_permittivity": 7.87, "ionic_permittivity": 2.3, "refractive_index": 2.81, "principal_refractive_indices": [2.8, 2.8, 2.818], "birefringence": 0.018, "reflectance_below_the_gap": 0.225, "electronic_polarisability_Å3_per_formula_unit": 38.0, "static_permittivity_tensor": [[10.2, 0, 0], [0, 10.2, 0], [0, 0, 10.2]], "electronic_permittivity_tensor": [[7.84, 0, 0], [0, 7.84, 0], [0, 0, 7.94]], "born_charges_e": [{"site": "Zn", "mean": 2.01, "tensor": [[1.96, 0, 0], [0, 1.96, 0], [0, 0, 2.1]]}, {"site": "Al1", "mean": 2.15, "tensor": [[2.16, 0, 0], [0, 2.16, 0], [0, 0, 2.12]]}, {"site": "Al2", "mean": 2.12, "tensor": [[2.16, 0, 0], [0, 2.16, 0], [0, 0, 2.03]]}, {"site": "Al3", "mean": 2.36, "tensor": [[2.26, 0, 0], [0, 2.26, 0], [0, 0, 2.55]]}, {"site": "Al4", "mean": 2.15, "tensor": [[2.16, 0, 0], [0, 2.16, 0], [0, 0, 2.12]]}, {"site": "As1", "mean": -2.05, "tensor": [[-2.17, 0, 0], [0, -2.17, 0], [0, 0, -1.82]]}, {"site": "As2", "mean": -2.17, "tensor": [[-2.2, 0, 0], [0, -2.2, 0], [0, 0, -2.1]]}, {"site": "As3", "mean": -2.14, "tensor": [[-2.16, 0, 0], [0, -2.16, 0], [0, 0, -2.1]]}, {"site": "As4", "mean": -2.14, "tensor": [[-2.16, 0, 0], [0, -2.16, 0], [0, 0, -2.12]]}, {"site": "Se", "mean": -2.27, "tensor": [[-2.02, 0, 0], [0, -2.02, 0], [0, 0, -2.79]]}], "infrared_active_frequencies_cm-1": [48, 53, 69, 77, 113, 119, 180, 188, 202, 252, 351, 354, 355, 357, 361, 367, 377, 391], "permittivity_that_each_adds": [0.02, 0.0, 0.01, 0.0, 0.01, 0.01, 0.44, 0.05, 0.0, 0.14, 0.0, 0.0, 0.5, 0.0, 1.07, 0.02, 0.01, 0.01], "other_optical_frequencies_cm-1": [], "highest_polar_longitudinal_frequency_cm-1": 397}, "ground_state": {"method": "r²SCAN", "program": "dft", "energy_above_hull_meV_per_atom": 4, "magnetic_order": "none"}, "notes_on_the_results": {"notes": ["The k-mesh may be coarse for the vibrations. It wasn't refined further, since a small error in their forces would change the static permittivity by under 4%.", "Of the 2.30 that the ions add to the mean permittivity, 1.07 comes from the vibration at 361 cm⁻¹ (kinetic energy 74% Al and 26% As), 0.50 from that at 355 cm⁻¹ (78% Al and 20% As) and 0.44 from that at 180 cm⁻¹ (52% Se and 48% Zn). The polar vibrations' mean frequency, weighted by what each adds and taken over inverse squares, is 274 cm⁻¹. That leaves out those under 180 cm⁻¹, which together add only 0.05.", "The lowest optical vibration's kinetic energy is 32% Zn, 29% Se, 29% As and 10% Al, and the highest one's 82% Al and 10% As."]}, "run_times": {"this_property": ["r²SCAN DFPT Γ-point phonons, permittivity and Born charges with their ground state (10 atoms, 100 k-points, 100-point k-mesh for the density and further k-points of its own for the field's response): 3.7 min on 4 vCPUs (Intel Xeon 6975P-C)."]}}